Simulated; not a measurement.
{"formula": "AgAlGeTe4", "space_group": "I-4", "property": "band gap", "method": {"name": "HSE06, without phonons or spin–orbit coupling, but for the values that name the coupling", "program": "dft", "known_error": "In our tests on 80 compounds of Cu or Ag, HSE06 missed the measured gap by 0.35 eV on average, and was usually too narrow."}, "notes": ["The change that spin–orbit coupling makes to the gap is from HSE06 made self-consistent with it.", "Coordinates of k are in the reciprocal axes of the conventional cell."], "values": {"band_gap_eV": 1.12, "gap_type": "indirect", "valence_top_at": "Γ", "conduction_bottom_at": "zone-boundary point k = (0, 0, 1)", "least_direct_gap_eV": 1.75, "least_direct_gap_at": "Γ", "band_gap_with_spin_orbit_eV": 0.85, "least_direct_gap_with_spin_orbit_eV": 1.46}, "structure": {"cell": {"a": 6.124, "c": 11.541}, "sites": [["Ag", "2a", 0, 0, 0], ["Al", "2c", 0, 0.5, 0.25], ["Ge", "2b", 0, 0, 0.5], ["Te", "8g", 0.2221, 0.2534, 0.6381]], "relaxed_in": "r²SCAN+rVV10", "starting_structure": "a calculated one, made by putting other elements into a structure from the Materials Project or the Crystallography Open Database and relaxing it with the learned potential PET-OMat"}, "ground_state": {"method": "r²SCAN+rVV10", "program": "dft", "energy_above_hull_meV_per_atom": 0, "band_gap_eV": 0.69, "band_gap_with_spin_orbit_eV": 0.46, "magnetic_order": "none"}, "run_times": {"this_property": ["HSE06 single point with band energies (7 atoms, 75 k-points, bands at 3 k-points): 23 s on 16 vCPUs (AMD EPYC).", "HSE06 single point (7 atoms, 75 k-points): 26 s on 16 vCPUs (AMD EPYC).", "HSE06 single point (7 atoms, 16 k-points): 10 s on 16 vCPUs (AMD EPYC).", "HSE06+SOC single point (7 atoms, 16 k-points): 36 s on 16 vCPUs (Intel Xeon).", "Together these used 25 vCPU-minutes."]}}